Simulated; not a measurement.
{"formula": "Y3RuIr2In2Sn", "space_group": "Amm2", "property": "Bader charges", "method": {"name": "r²SCAN, with Bader's analysis of the density", "program": "our DFT code", "known_error": "In our tests on over 100 crystals, our DFT code's and VASP's mean charges of an element differed by 0.01 e in the median, and by about 0.3 e at most, in perchlorates, where our DFT code's match a calculation with all the electrons."}, "notes": ["A Bader charge is not an oxidation state: in a salt it's usually smaller, and in an alloy it also counts how the atoms share the space.", "Our own script averages the atoms' charges, and gives any maximum of the density on a bond between two like atoms of a non-metal or metalloid to those atoms.", "Electrons between the atoms, as in an electride, count as an atom's unless the density has a maximum there.", "The values leave out spin–orbit coupling."], "structure": {"cell": {"a": 3.894, "b": 13.029, "c": 7.501}, "sites": [["Y", "2a", 0, 0, 0], ["Y", "4d", 0, 0.2035, 0.3853], ["Ru", "2a", 0, 0, 0.5781], ["Ir", "4e", 0.5, 0.1661, 0.0923], ["In", "4e", 0.5, 0.1277, 0.7192], ["Sn", "2b", 0.5, 0, 0.3328]], "relaxed_in": "r²SCAN", "starting_structure": "a calculated one from the Open Quantum Materials Database"}, "values": {"mean_charges_e": {"Y": 1.7, "Ru": -1.26, "Ir": -1.91, "In": 0.01, "Sn": -0.03}, "mean_basin_volumes_Å3": {"Y": 15.1, "Ru": 22.7, "Ir": 28.8, "In": 21.4, "Sn": 22.0}}, "ground_state": {"method": "r²SCAN", "program": "our DFT code", "energy_above_hull_meV_per_atom": 19, "magnetic_order": "none"}, "run_times": {"this_property": ["Our DFT code, r²SCAN single point with Bader charges (9 atoms, 480 k-points): 53 s on 4 vCPUs (AMD EPYC)."]}}